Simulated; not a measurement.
{"formula": "AlVO3", "space_group": "P-1", "property": "relaxed structure and formation energy", "method": {"name": "r²SCAN+U (U = 1 eV on V)", "program": "dft", "known_error": "On oxides and halides with a U in our tests, it missed measured formation enthalpies by 0.03 eV per atom and volumes by 1% on average. Its competing phases and elements may have used any of our builds. Put on one zero, their energies agreed within 0.13 meV per atom in nine of ten, but about one magnetic run in fifty ended in another state."}, "notes": ["A learned potential took the relaxation's first steps, and DFT finished it. No distortion of lower symmetry was looked for, except any that an order of spins or orbitals brings, so the crystal may be unstable against one.", "The hull is built from a list of measured and predicted phases of these elements, in the same method. Most of those were relaxed by a learned potential and then loosely by DFT, which in a few left the potential's cell as it was.", "The energies of the metals with a U, and of O₂, F₂ and Cl₂, each have a shift that is fitted to measured formation enthalpies.", "A label such as O1 counts that element's sites, in the structure's order.", "The crystal's structure is within 0.1 Å of space group R-3.", "The formation energy is relative to fcc Al, V's fitted energy and O₂'s fitted energy.", "Its gap is called direct or indirect in the zone of the magnetic cell, which is twice as large as the crystal's primitive cell and folds its bands.", "In our tests on oxides, the gap in r²SCAN with a U missed measured ones by 0.5 eV on average, and was about as often too wide as too narrow.", "r²SCAN+U can choose the wrong magnetic order, or give one to a crystal that really has none.", "With a U, an order of the d orbitals can distort a crystal far more than it really does."], "caution": "Some of these results are doubtful; see the notes after them.", "structure": {"cell": {"a": 4.886, "b": 4.891, "c": 5.285, "alpha": 90.08, "beta": 116.94, "gamma": 119.83}, "sites": [["Al", "2i", 0.1996, 0.3505, 0.05], ["V", "2i", 0.2041, 0.8486, 0.5552], ["O", "2i", 0.0057, 0.0579, 0.2398], ["O", "2i", 0.2865, 0.7311, 0.236], ["O", "2i", 0.3254, 0.5558, 0.7629]], "relaxed_in": "r²SCAN+U (U = 1 eV on V)", "before_relaxation": {"source": "a calculated one from the Materials Project", "space_group": "R-3", "cell": {"a": 4.881, "c": 13.529}, "sites": [["Al", "6c", 0, 0, 0.1502], ["V", "6c", 0, 0, 0.3516], ["O", "18f", 0.0141, 0.3132, 0.7544]]}}, "values": {"formation_energy_eV_per_atom": -2.933, "energy_above_hull_meV_per_atom": 24, "band_gap_eV": 1.38, "gap_is_direct": false, "least_direct_gap_eV": 1.45, "density_g_per_cm3": 4.48, "volume_Å3_per_atom": 9.34, "magnetic_order": "antiferromagnetic", "kind_of_order_is_decided_in_this_method": false, "net_moment_μB_per_formula_unit": 0.0, "dimensions_of_bonding": 3, "is_polar": false, "nearest_neighbours_Å": {"Al–O": 1.85, "V–O": 1.97}, "neighbours": {"Al": "6 O at 1.85 to 1.99 Å [AlO₆ octahedron, angles 81 to 101°]", "V": "6 O at 1.97 to 2.10 Å [VO₆ octahedron, angles 77 to 101°]", "O1": "2 Al at 1.86 and 1.99 Å and 2 V at 1.98 and 2.07 Å", "O2": "2 Al at 1.86 and 1.97 Å and 2 V at 2.01 and 2.04 Å", "O3": "2 Al at 1.85 and 1.98 Å and 2 V at 1.97 and 2.10 Å"}, "shortest_distances_of_other_pairs_Å": {"Al–V": 2.73, "V–V": 2.85, "Al–Al": 2.85}, "lowest_mixture_of_other_formulas": [{"formula": "Al2O3", "space_group": "R-3c", "share_of_atoms": 0.5, "formation_energy_eV_per_atom": -3.397, "structure_is_from": "the Materials Project"}, {"formula": "V2O3", "space_group": "C2/c", "share_of_atoms": 0.5, "formation_energy_eV_per_atom": -2.517, "structure_is_from": "the Materials Project"}], "energy_above_that_mixture_meV_per_atom": 24}, "notes_on_the_results": {"notes": ["The crystal's relaxation began in space group R-3 with 10 atoms in the primitive cell, and didn't keep that symmetry.", "Through its 6 O, Al shares a face with 1 V, edges with 3 Al, and corners with 9 V. Through its 6 O, V shares a face with 1 Al, edges with 3 V, and corners with 9 Al.", "Learned potentials relaxed some other structures of this formula and put them higher, and DFT didn't calculate them, so one may still be lower.", "The magnetic order is undecided, since the states that were compared may fill their orbitals differently.", "Occupations of the d shells' natural orbitals, out of 1 for each spin, with U = 1 eV on V: V, majority 0.98, 0.97, 0.26, 0.23, 0.14 and minority 0.22, 0.21, 0.11, 0.08, 0.07.", "The electrons with a U may settle in several states, and this is the lowest that a search found in this cell. The orbitals with a U have less symmetry than the starting structure, and the atoms were free to follow."]}, "run_times": {"relaxation_and_ground_state": ["r²SCAN+U single point, 9 runs: from 4 s (10 atoms, 100 k-points, spin-polarised) to 21 s (10 atoms, 8×8×8 k-mesh, spin-polarised) on 4 vCPUs, summing to 1.8 min.", "r²SCAN+U single point, 8 runs (20 atoms, spin-polarised): from 5 s (108 k-points, light settings) to 21 s (200 k-points) on 16 vCPUs (AMD EPYC), summing to 91 s.", "r²SCAN+U search for the lowest filling of the orbitals, 2 runs (spin-polarised, light settings): 13 s (20 atoms, 18 k-points) and 38 s (10 atoms, 3×3×3 k-mesh) on 4 vCPUs.", "r²SCAN+U relaxation (10 atoms, 6×6×6 k-mesh, spin-polarised, 5 steps): 13 s on 4 vCPUs (AMD EPYC 9R45).", "r²SCAN+U relaxation (20 atoms, 60 k-points, spin-polarised, 8 steps): 28 s on 16 vCPUs (AMD EPYC).", "r²SCAN+U single point with band energies, 3 runs (20 atoms, 200 k-points, spin-polarised): from 14 s (bands at 15 k-points) to 32 s (bands at 191 k-points) on 16 vCPUs (AMD EPYC), summing to 65 s.", "Together these used 60 vCPU-minutes."]}}